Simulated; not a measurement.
{"formula": "Mn(O2)2", "space_group": "P2/m", "property": "band gap", "method": {"name": "HSE06, without phonons or spin–orbit coupling", "program": "dft", "known_error": "In our tests HSE06 and r²SCAN disagreed on which magnets are half-metals, as on Co₂MnSi and Co₂FeSi, and we have no test of one spin's gap against measurement."}, "notes": ["HSE06 exaggerates a metal's splitting of the spins, and can make a half-metal of one that really has no such gap, or no moments.", "The calculation keeps the crystal's symmetry, so it could miss a gap that needs orbitals or charges to order, or atoms to pair.", "The remaining notes are on the crystal's structure and ground state.", "r²SCAN can give a metal moments that are too large, or that the real one lacks, and can choose the wrong order."], "caution": "The crystal's structure or ground state is in some doubt; see the notes after the results.", "values": {"band_gap_eV": 0.0, "gap_of_one_spin_eV": 3.34}, "structure": {"cell": {"a": 3.752, "b": 3.05, "c": 4.531, "beta": 91.23}, "sites": [["Mn", "1a", 0, 0, 0], ["O", "2m", 0.132, 0, 0.5999], ["O", "2n", 0.3442, 0.5, 0.0835]], "relaxed_in": "r²SCAN", "starting_structure": "a calculated one from the Open Quantum Materials Database"}, "ground_state": {"method": "r²SCAN", "program": "dft", "energy_above_hull_meV_per_atom": 483, "band_gap_eV": 0.0, "magnetic_order": "ferromagnetic"}, "notes_on_the_results": {"notes": ["It is a half-metal in HSE06: the minority spin has a gap of 3.34 eV, with the Fermi level about 1.7 eV above the gap's lower edge.", "In r²SCAN it is a half-metal too.", "The remaining notes are on the crystal's structure and ground state.", "The crystal's O₂ or O₃ groups have unpaired electrons, which r²SCAN spreads into a band. The superoxides of K, Rb and Cs are really insulators (Kováčik et al., 2012, arXiv:1206.1423), and this crystal may well be one too."]}, "run_times": {"this_property": ["HSE06 single point with band energies, 2 runs (5 atoms, 324 k-points, bands at 8 k-points, spin-polarised): 22 to 25 s each on 16 vCPUs (AMD EPYC).", "PBEsol+U single point, 2 runs (5 atoms, 48 k-points, spin-polarised): 3 to 5 s each on 4 vCPUs (AMD EPYC).", "PBEsol+U search for the lowest filling of the orbitals (5 atoms, 48 k-points, spin-polarised, light settings): 2 s on 4 vCPUs (AMD EPYC).", "Together these used 13 vCPU-minutes."]}}